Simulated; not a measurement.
{"material": "amorphous SiO₂/largely crystalline HfO₂ with an oxide layer of 75% V and 25% Sr", "family": "dipole layers between amorphous silica and largely crystalline hafnia", "design": {"dopant": "V", "codopant": "Sr", "share": 25}, "added_cations_1e14_per_cm2": {"Sr": 1.81, "V": 5.44}, "method": "Learned potentials made this structure. NEP89 quenched the two films, and PET-MAD relaxed them, and then, with every mass set to 25 u, melted the middle of the stack at 5000 K, held it at 3200 K for 4.5 ps, cooled it to 1400 K in 9 ps and then to 100 K, and relaxed it. r²SCAN in our DFT code at 500 eV (PAW, Γ point, dipole correction) then relaxed it for up to 12 steps, towards 0.12 eV/Å. Atoms tagged 0 stayed where the potentials put them, and those tagged 2 moved as one body. The undoped stacks' and crystalline oxides' values were calculated beforehand in our DFT code, with the same PAW files. A threshold shift is the vacuum step of a blank, which is the same stack with a layer of HfO₂, less this stack's.", "check_against_measurements": {"summary": "This method missed its check against measured shifts twice. At first, against the stack with no layer, only three of La, Al, Y, Mg and Sc had the right sign, where four were asked. The blank was brought in after that, and Ti, Ta, Sr and three lanthanides were tried, the last with Y standing in for them in the melt. Differences between layers were then 0.32 V off (root mean square), where 0.25 was allowed and predicting no change gives 0.44. Against the blank, ten of the 11 shifts were too negative, and two of the three measured as positive weren't reproduced. The most negative shift was about twice the largest reported for it, and for the four new elements with negative measured shifts, differences were no better than predicting none. So the check supports a large change's direction, and not its size. Most measured doses are unknown, and two values are inferred from abstracts. The other elements, and the gap, thickness and energy, are unchecked.", "properties": {"threshold shift": {"bar": "missed, with differences between layers 0.32 V off, where 0.25 was allowed and predicting no change gives 0.44, and two of three measured positive shifts not reproduced", "least_change_taken_as_resolved": "0.75 V"}}}, "limits": "There is no silicon channel, gate metal or fixed charge, and the layer was put at the interface by hand. The potentials have no explicit long-range electrostatics. PET-MAD's energies favour large dipoles more than r²SCAN's do, so it probably exaggerates differences between layers. The slab's free faces can set its gap. The melt's height is fixed by an assumed volume for each oxide, which the added thickness mostly repeats.", "zero_of_the_shifts": "The blank only adds HfO₂ to HfO₂, which should shift nothing, yet its vacuum step lies 0.26 ± 0.05 V from that of the stack with no layer, for an unknown cause. So the zero of these shifts is unsure by about that much, and those from the blank were mostly more negative than the measured ones.", "cells": 126, "threshold_shift_V": {"mean": -0.378, "standard_error": 0.071}, "added_thickness_angstrom": {"mean": 3.383, "standard_error": 0.025}, "slab_gap_r2SCAN_plus_HSE06_opening_eV": {"mean": 3.065, "standard_error": 0.072}, "energy_per_cation_from_crystalline_oxide_eV": {"mean": -0.703, "standard_error": 0.027}, "single_cells_shifts_V": [-0.29, 0.66, 1.19, -1.33, -0.17, 0.13, -0.8, 0.39, -0.44, 0.23, 0.42, -0.88, 0.11, -1.01, -0.06, -0.7, -0.42, 0.16, -0.14, 1.18, -0.97, 0.28, -1.39, 0.37, -0.01, 0.69, -2.49, -1.86, -0.48, -0.84, -0.22, -0.22, -1.11, -1.83, 0.11, -0.03, -1.42, 0.43, -1.19, 0.3, 0.17, -0.68, -0.59, -0.37, 0.4, 1.17, 0.19, -0.7, -1.21, -0.42, 0.02, -0.07, 0.85, -0.63, -0.53, -0.2, 0.33, 0.46, -0.52, -0.15, 0.24, -0.5, 0.24, -1.68, -1.58, 0.73, -0.87, -0.74, -2.61, -0.29, -0.19, 0.36, 0.14, -1.38, -0.67, 0.31, -0.44, -0.39, -0.54, 0.03, -0.04, -2.06, -0.36, -1.33, -0.97, 1.11, -1.53, 0.14, -0.05, -1.2, 0.71, 0.18, -0.0, -0.45, -0.75, -0.56, -2.54, -1.4, -1.07, -0.64, 0.62, 0.17, 0.15, -1.9, -0.66, -0.75, 0.51, -0.92, -0.57, -1.24, -0.07, -0.47, 0.94, -1.14, -1.05, -0.99, -0.37, 0.47, -0.24, 0.57, 0.73, -1.15, -0.89, -0.29, 0.89, -1.18], "report": "Means over 126 cells, each ± its standard error. Learned potentials melted, quenched and relaxed them, and r²SCAN relaxed their middles further.\nLeft out: 2 because the gap was under 0.2 eV.\nThreshold shift from the blank: −0.38 ± 0.07 V. Single cells scatter by 0.80 V, with quartiles of −0.89, −0.37 and +0.18 V.\nThat is a dipole of −0.14 ± 0.03 D for each added cation, counted positive where the hafnia's side is positive.\nFrom the stack with no layer, the shift would be −0.11 ± 0.08 V. The check against measurements didn't settle which zero is better.\nFormal ionic charges on the same atoms, with no electronic screening, would give −0.31 ± 0.35 V from the blank.\nIn 4 of the cells, HSE06 at fixed atoms moves the shift by −0.03 ± 0.03 V. That isn't included.\nMeasured with Sr alone, in other stacks: the most negative of five caps of unknown dose (Kirsch et al., Applied Physics Letters, 2008), whose shifts were 0.25 to 0.6 V in size (Sivasubramani et al., VLSI Symposium 2007).\nNo measured shift was compared for V.\nSr: effective coordination number 5.3, with Sr–O bonds of 2.55 Å. Of its oxygens, 30% also bind Si and 42% Hf. Its depths have a standard deviation of 1.8 Å.\nV: effective coordination number 3.9, with V–O bonds of 1.72 Å. Of its oxygens, 17% also bind Si and 55% Hf. Its depths have a standard deviation of 1.7 Å.\nAgainst the stack with no layer, Si–O–Si bridges change by +1.0 ± 0.2 a cell, and oxygens on just one Si by −1.8 ± 0.3. Against the blank, whose HfO₂ itself opens about two bridges, they change by +3.1 ± 0.2 and −6.0 ± 0.3.\nThickness added to the stack with no layer: +3.38 ± 0.02 Å. The melt was held 3.18 Å taller, by an assumed 43.9 Å³ for each added cation with its oxygen, so this thickness mostly repeats an input.\nGap of the whole slab: 3.06 ± 0.07 eV, against 5.09 in the blank. It is r²SCAN's mean of 1.82 eV, plus the 1.25 eV that HSE06 adds in 4 of the cells.\nIn r²SCAN the highest filled state lies 94% on O, with 33% in the two unmelted outer layers. In r²SCAN the lowest empty state lies 73% on V, 25% on O, with 0% in the two unmelted outer layers. A state's shares are as our DFT code divides it among the atoms, and another division would give other shares.\nEnergy to take in a cation from SrO (space group 225, relaxed in r²SCAN in VASP) and V₂O₅ (space group 59, relaxed in r²SCAN in VASP): −0.70 ± 0.03 eV. It includes what the fast quench leaves in the glass.\nr²SCAN's root mean square force on the melted atoms was 0.20 eV/Å before it relaxed them. The largest force left in a cell has a median of 0.10 eV/Å, and is at most 1.27.", "run_times": ["melt and quench of 2 cells with the learned potential PET-MAD, 64 runs (169 atoms): 2,301 to 7,429 s each on 4 vCPUs (AMD EPYC, Intel Xeon).", "r²SCAN relaxation in our DFT code, 128 runs (169 atoms): 111 to 795 s each on 16 vCPUs (AMD EPYC, Intel Xeon).", "HSE06 single point in our DFT code, 4 runs (169 atoms): 723 to 1,147 s each on 16 vCPUs (AMD EPYC, Intel Xeon)."]}